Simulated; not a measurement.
{"formula": "CuSO4", "space_group": "P-42c", "property": "magnetic ground state among collinear orders", "method": {"name": "r²SCAN+U (U = 3 eV on Cu)", "program": "dft", "known_error": "It can choose the wrong order, or give one to a crystal that really has none, and on three antiferromagnets of divalent Cu in our tests, r²SCAN with a U made the strongest coupling 1.3 to 1.9 times the measured one. Its competing phases and elements may have used any of our builds. Put on one zero, their energies agreed within 0.13 meV per atom in nine of ten, but about one magnetic run in fifty ended in another state."}, "notes": ["The moments are spins alone, and a site's is that within a sphere whose radius is about 0.4 of its atom's shortest bond.", "In our tests on ten oxides and oxychlorides of divalent Cu, the gap in r²SCAN with a U missed measured ones by 0.4 eV on average, and was from 1.0 too narrow to 0.4 too wide."], "caution": "Some of these results are doubtful; see the notes after them.", "structure": {"cell": {"a": 4.929, "c": 6.359}, "sites": [["Cu", "2e", 0, 0, 0], ["S", "2b", 0.5, 0, 0.25], ["O", "8n", 0.1751, 0.3238, 0.6177]], "relaxed_in": "r²SCAN+U (U = 3 eV on Cu)", "starting_structure": "a calculated one from the Alexandria database"}, "values": {"magnetic_order": "antiferromagnetic", "kind_of_order_is_decided_in_this_method": true, "net_moment_μB_per_formula_unit": 0.0, "site_moments_μB": {"Cu": [0.72, -0.72]}, "list_of_orders": [{"order": "the ground state's order (spins opposed in all of the Cu–Cu pairs at 3.18 Å and none at 4.93 Å)", "energy_meV_per_magnetic_atom": -19.7}, {"order": "spins opposed in half of the Cu–Cu pairs at 3.18 Å and half at 4.93 Å", "energy_meV_per_magnetic_atom": -19.5}, {"order": "spins opposed in none of the Cu–Cu pairs at 3.18 Å and all at 4.93 Å", "energy_meV_per_magnetic_atom": -19.2}, {"order": "spins opposed in half of the Cu–Cu pairs at 3.18 Å and none at 4.93 Å", "energy_meV_per_magnetic_atom": -10.0}, {"order": "parallel spins", "energy_meV_per_magnetic_atom": 0}]}, "ground_state": {"method": "r²SCAN+U", "program": "dft", "energy_above_hull_meV_per_atom": 114}, "notes_on_the_results": {"notes": ["By their coarse meshes of k-points, the list's energies can be several meV off.", "The crystal's relaxation moved far from the starting structure.", "The crystal lies 114 meV per atom above another structure of this formula, a measured one (COD 9009830) in space group Pnma.", "Spins are opposed in all of the Cu–Cu pairs at 3.18 Å. The spins form alternating (001) layers, 3.2 Å apart.", "This is the lowest state found from 16 collinear starts. The list's distances and energies, per Cu, are from rougher runs with fewer k-points, on the structure relaxed from parallel spins. With the full k-points, and relaxed only where that promised a gain, this state lies 19.7 meV per Cu below parallel spins. Relaxing this order promised next to no gain, so its structure is the one to which the parallel start relaxed. The list leaves out further states, from −9.8 up.", "The electrons with a U may settle in several states, and this is the lowest that a search found in this cell."]}}